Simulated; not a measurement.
{"formula": "Cs3Rb2TlCl6", "space_group": "C2/m", "property": "spin–orbit splittings at the band edges", "method": {"name": "r²SCAN with spin–orbit coupling", "program": "dft", "known_error": "In our tests on 11 semiconductors with no atom heavier than tellurium, r²SCAN's split-off energies were typically 5% under the measured ones (in Carrier and Wei, arXiv:cond-mat/0403409), while its gaps are usually too narrow, and its spin splittings have had only one test against measurement (Sakano et al., arXiv:1205.3005)."}, "notes": ["The bands, and so the gap, were made self-consistent with spin–orbit coupling, with no atom moved.", "The crystal has an inversion, which with time reversal keeps every level twofold, so no band's spins are split.", "Coordinates of k are in the reciprocal axes of the conventional cell.", "The remaining notes are on the crystal's structure and ground state.", "Without spin–orbit coupling, the gap in r²SCAN+rVV10 of a halide of Tl or Pb is typically about 10% too narrow.", "With spin–orbit coupling a gap in r²SCAN+rVV10 is usually too narrow, so it needn't be nearer the real one than the gap without."], "structure": {"cell": {"a": 20.667, "b": 4.726, "c": 9.491, "beta": 103.65}, "sites": [["Cs", "2a", 0, 0, 0], ["Cs", "4i", 0.3337, 0, 0.6642], ["Rb", "4i", 0.334, 0, 0.1669], ["Tl", "2c", 0, 0, 0.5], ["Cl", "4i", 0.1613, 0, 0.593], ["Cl", "4i", 0.1704, 0, 0.0755], ["Cl", "4i", 0.4965, 0, 0.2632]], "relaxed_in": "r²SCAN+rVV10", "starting_structure": "a calculated one from the Alexandria database"}, "values": {"r²SCAN_gap_without_the_coupling_eV": 4.51, "r²SCAN_gap_with_the_coupling_eV": 4.22, "valence_top_at": "zone-boundary point k = (0.5, 0.5, −0.5)", "conduction_bottom_at": "zone-boundary point k = (1, 0, −0.5)", "valence_spin_splitting_meV": 0, "valence_spin_splitting_coefficient_α_eV_Å": 0, "conduction_spin_splitting_meV": 0, "conduction_spin_splitting_coefficient_α_eV_Å": 0}, "ground_state": {"method": "r²SCAN+rVV10", "program": "dft", "energy_above_hull_meV_per_atom": 32, "magnetic_order": "none"}, "notes_on_the_results": {"notes": ["Without the coupling, the conduction edge at the zone-boundary point k = (0, 0, 0.5) has three levels within 1.21 eV. With it, the second pair of levels there lies 1.04 eV higher than the first, and the third 1.46 eV higher. The closest fit to one threefold level has a split-off energy of 724 meV. That doesn't count as a value, since levels so far apart may be unrelated, and fit by chance.", "Without the coupling, the valence edge isn't a threefold level that lies clear of the other bands, so it gets no split-off energy."]}, "run_times": {"this_property": ["r²SCAN single point, 2 runs (12 atoms): 16 s (24 k-points) and 64 s (96 k-points) on 4 vCPUs (Intel Xeon).", "r²SCAN single point with band energies, 2 runs (12 atoms, 24 k-points): 13 s (bands at 44 k-points) and 16 s (bands at 75 k-points) on 16 vCPUs (Intel Xeon).", "r²SCAN single point with band energies (12 atoms, 24 k-points, bands at 15 k-points): 25 s on 4 vCPUs (Intel Xeon).", "r²SCAN+SOC single point with band energies (12 atoms, 24 k-points, with a search for the band edges over many further k-points): 15 s on 16 vCPUs (Intel Xeon).", "Together these used 19 vCPU-minutes."]}}